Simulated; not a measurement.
{"formula": "Cd7ZnTe8", "space_group": "F-43m", "property": "core-level shift in X-ray photoemission", "of": {"line": "Cd 3d", "reference": "cadmium, in space group 194"}, "method": {"name": "r²SCAN without spin–orbit coupling, with a core electron taken out of one atom in a supercell of 64 atoms, and the valence electrons relaxed (ΔSCF). Our own script subtracts the reference crystal's result", "program": "VASP 6.6.1, with our DFT code and pydefect 0.10.1 for a charged supercell's images", "known_error": "In our tests on 31 lines of mostly covalent crystals with a gap and no oxygen or halogen, it missed the measured shifts by 0.3 eV on average, usually too high, and by about 0.9 in diamond, AlN and ZnS, while in ionic oxides most shifts were about 1 eV too high."}, "notes": ["The hole leaves the supercell charged. The screening part includes a correction of +0.21 eV for its periodic images, with the electrons' permittivity of 7.6 that our DFT code gives in r²SCAN.", "Counted from the valence band's top, as the known error's measurements of such crystals are too, a shift tells as much of that top as of the atom's charge. Counted from the Fermi level, as most spectra are, the line would lie higher by up to that top's real distance from the conduction band. The top is r²SCAN's, whose error differs between kinds of state, so a small shift between two crystals with unlike tops may be the functional's.", "If the valence band's top is mainly of the p states of Te, spin–orbit coupling would raise it, and the shift with it, by tenths of an eV.", "The sites of Cd are numbered as the structure lists them, and a value without a site is the mean over its atoms.", "A positive shift is a higher binding energy than the reference's. The initial-state part is from the level's depth in the ground state, and the screening part is positive where the hole is screened less well than in the reference. Satellites, vibrations and surfaces are left out.", "The level's depth is from the crystal's own cell, and the screening part from two runs of the supercell with the same settings, with the hole and without. There the hole's atom is a species of its own, and the others may have softer PAW files.", "The reference was calculated at its measured structure.", "The remaining notes are on the crystal's structure and ground state.", "Without spin–orbit coupling, a narrow gap in r²SCAN+rVV10 of a compound of Sb, Te, Hg or Tl can be too wide as well as too narrow.", "With spin–orbit coupling a gap in r²SCAN+rVV10 is usually too narrow, so it needn't be nearer the real one than the gap without."], "caution": "The crystal's structure or ground state is in some doubt; see the notes after the results.", "values": {"binding_energy_from_the_valence_band_top_eV": 404.63, "binding_energy_shift_eV": -0.57, "initial_state_part_eV": -1.37, "screening_part_eV": 0.8, "binding_energy_from_the_valence_band_top_by_site_eV": {"Cd1": 404.57, "Cd2": 404.64}, "binding_energy_shift_by_site_eV": {"Cd1": -0.63, "Cd2": -0.56}, "initial_state_part_by_site_eV": {"Cd1": -1.42, "Cd2": -1.36}, "screening_part_by_site_eV": {"Cd1": 0.79, "Cd2": 0.8}, "counted_from": "the valence band's top", "reference_counted_from": "the Fermi level"}, "structure": {"cell": {"a": 12.924}, "sites": [["Cd", "4a", 0, 0, 0], ["Cd", "24g", 0.0015, 0.25, 0.25], ["Zn", "4b", 0.5, 0.5, 0.5], ["Te", "16e", 0.3804, 0.3804, 0.3804], ["Te", "16e", 0.8749, 0.8749, 0.8749]], "relaxed_in": "r²SCAN+rVV10", "starting_structure": "an ordered model of a disordered alloy, made by putting other elements into a structure from the Materials Project or the Crystallography Open Database and relaxing it with the learned potential PET-OMat"}, "ground_state": {"method": "r²SCAN+rVV10", "program": "our DFT code", "energy_above_hull_meV_per_atom": 7, "magnetic_order": "none"}, "notes_on_the_results": {"notes": ["The remaining notes are on the crystal's structure and ground state.", "The ground state's band edges weren't searched for again with spin–orbit coupling, so its gap with that may be too wide."]}, "run_times": {"this_property": ["Our DFT code, r²SCAN DFPT permittivity and Born charges with their ground state (16 atoms, 4×4×4 k-mesh, 6×6×6 k-mesh for the density and further k-points of its own for the field's response): 65 s on 16 vCPUs (AMD EPYC).", "pydefect, image-charge correction: 2 s on 4 vCPUs (AMD EPYC).", "Its runs, timed or not, include those on its reference."]}}